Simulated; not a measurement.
{"formula": "Ba2Pb(OH)6", "space_group": "R-3", "property": "spin–orbit splittings at the band edges", "method": {"name": "r²SCAN with spin–orbit coupling", "program": "dft", "known_error": "In our tests on 11 semiconductors with no atom heavier than tellurium, r²SCAN's split-off energies were typically 5% under the measured ones (in Carrier and Wei, arXiv:cond-mat/0403409), while its gaps are usually too narrow, and its spin splittings have had only one test against measurement (Sakano et al., arXiv:1205.3005)."}, "notes": ["The bands, and so the gap, were made self-consistent with spin–orbit coupling, with no atom moved.", "The crystal has an inversion, which with time reversal keeps every level twofold, so no band's spins are split.", "Coordinates of k are in the reciprocal axes of the conventional cell.", "The remaining notes are on the crystal's structure and ground state.", "The gap in r²SCAN+rVV10 is typically 20 to 30% too narrow, by our tests.", "With spin–orbit coupling a gap in r²SCAN+rVV10 is usually too narrow, so it needn't be nearer the real one than the gap without."], "values": {"r²SCAN_gap_without_the_coupling_eV": 3.26, "r²SCAN_gap_with_the_coupling_eV": 3.0, "valence_top_at": "zone-boundary point k = (0, 0, 1.5)", "conduction_bottom_at": "Γ", "valence_spin_splitting_meV": 0, "valence_spin_splitting_coefficient_α_eV_Å": 0, "conduction_spin_splitting_meV": 0, "conduction_spin_splitting_coefficient_α_eV_Å": 0}, "structure": {"cell": {"a": 6.809, "c": 13.508}, "sites": [["Ba", "6c", 0, 0, 0.2797], ["Pb", "3a", 0, 0, 0], ["O", "18f", 0.0211, 0.3963, 0.2424], ["H", "18f", 0.0432, 0.5166, 0.1965]], "relaxed_in": "r²SCAN+rVV10", "starting_structure": "a calculated one, made by putting other elements into a structure from the Materials Project or the Crystallography Open Database and relaxing it with the learned potential PET-OMat"}, "ground_state": {"method": "r²SCAN+rVV10", "program": "dft", "energy_above_hull_meV_per_atom": 30, "magnetic_order": "none"}, "notes_on_the_results": {"notes": ["Without the coupling, neither edge is a threefold level that lies clear of the other bands, so no split-off energy is given."]}, "run_times": {"this_property": ["r²SCAN single point, 2 runs (15 atoms): 10 s (4×4×4 k-mesh) and 17 s (256 k-points) on 4 vCPUs (Intel Xeon).", "r²SCAN single point with band energies (15 atoms, 4×4×4 k-mesh, bands at 80 k-points): 8 s on 16 vCPUs (Intel Xeon).", "r²SCAN single point with band energies (15 atoms, 4×4×4 k-mesh, bands at 28 k-points): 14 s on 4 vCPUs (Intel Xeon).", "r²SCAN+SOC single point with band energies (15 atoms, 4×4×4 k-mesh, with a search for the band edges over many further k-points): 8 s on 16 vCPUs (Intel Xeon).", "Together these used 7.0 vCPU-minutes."]}}